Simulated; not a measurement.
{"formula": "AgCO2N6", "space_group": "P2/c", "property": "electric field gradients and quadrupole couplings", "method": {"name": "r²SCAN", "program": "dft", "known_error": "In our tests on 74 crystals, 83 quadrupole couplings of various elements lay typically 10% from the measured ones, and within 25% four times in five, though small ones can be far off."}, "notes": ["The gradients are for atoms at rest. Vzz is the tensor's principal value of largest size. A coupling is the size of eQVzz/h, for the isotope's tabulated quadrupole moment Q (Stone, IAEA, INDC(NDS)-0833, 2021). A site's number counts its element's sites in the structure's order.", "The remaining notes are on the crystal's structure and ground state.", "r²SCAN puts Cu's and Ag's filled d levels too high, so such a compound's gap is typically 0.6 to 1.1 eV too narrow, and can close."], "caution": "Some of these results are doubtful; see the notes after them.", "structure": {"cell": {"a": 6.696, "b": 5.107, "c": 14.26, "beta": 93.16}, "sites": [["Ag", "2a", 0, 0, 0], ["Ag", "2e", 0, 0.0139, 0.25], ["C", "4g", 0.4575, 0.2053, 0.2026], ["O", "4g", 0.0244, 0.3784, 0.8658], ["O", "4g", 0.3261, 0.3049, 0.8215], ["N", "4g", 0.2014, 0.448, 0.8568], ["N", "4g", 0.2436, 0.3065, 0.3863], ["N", "4g", 0.2613, 0.1627, 0.0813], ["N", "4g", 0.2707, 0.149, 0.1756], ["N", "4g", 0.4308, 0.2286, 0.0495], ["N", "4g", 0.4428, 0.2556, 0.3754]], "relaxed_in": "r²SCAN", "starting_structure": "a calculated one from the Materials Cloud three-dimensional crystals database, as copied in the data set Massive Atomic Diversity"}, "values": {"sites": {"Ag1": {"Vzz_1e21_V_per_m2": -15.7, "asymmetry": 0.16}, "Ag2": {"Vzz_1e21_V_per_m2": -11.1, "asymmetry": 0.32}, "C": {"Vzz_1e21_V_per_m2": -1.15, "asymmetry": 0.62}, "O1": {"Vzz_1e21_V_per_m2": 21.6, "asymmetry": 0.76, "isotope": "17O", "quadrupole_coupling_size_MHz": 13.4, "highest_NQR_line_MHz": 3.68}, "O2": {"Vzz_1e21_V_per_m2": 20.9, "asymmetry": 0.87, "isotope": "17O", "quadrupole_coupling_size_MHz": 12.9, "highest_NQR_line_MHz": 3.49}, "N1": {"Vzz_1e21_V_per_m2": 0.91, "asymmetry": 0.91, "Vzz_axis": "at 14° to its shortest bond (to O)", "isotope": "14N", "quadrupole_coupling_size_MHz": 0.448, "highest_NQR_line_MHz": 0.438}, "N2": {"Vzz_1e21_V_per_m2": 12.3, "asymmetry": 0.78, "Vzz_axis": "at 41° to its shortest bond (to N)", "isotope": "14N", "quadrupole_coupling_size_MHz": 6.1, "highest_NQR_line_MHz": 5.76}, "N3": {"Vzz_1e21_V_per_m2": -6.94, "asymmetry": 0.89, "Vzz_axis": "at 53° to its shortest bond (to N)", "isotope": "14N", "quadrupole_coupling_size_MHz": 3.43, "highest_NQR_line_MHz": 3.34}, "N4": {"Vzz_1e21_V_per_m2": -7.11, "asymmetry": 0.72, "Vzz_axis": "at 41° to its shortest bond (to C)", "isotope": "14N", "quadrupole_coupling_size_MHz": 3.51, "highest_NQR_line_MHz": 3.27}, "N5": {"Vzz_1e21_V_per_m2": -9.08, "asymmetry": 0.61, "Vzz_axis": "at 46° to its shortest bond (to N)", "isotope": "14N", "quadrupole_coupling_size_MHz": 4.49, "highest_NQR_line_MHz": 4.05}, "N6": {"Vzz_1e21_V_per_m2": -7.03, "asymmetry": 0.22, "Vzz_axis": "at 86° to its shortest bond (to N)", "isotope": "14N", "quadrupole_coupling_size_MHz": 3.47, "highest_NQR_line_MHz": 2.79}}}, "ground_state": {"method": "r²SCAN", "program": "dft", "energy_above_hull_meV_per_atom": 772, "magnetic_order": "none"}, "notes_on_the_results": {"notes": ["By Löwdin's projections, N2's p orbital along the axis of Vzz holds 0.87 electrons, and the two across it 1.44 each on average; N4's p orbital along the axis of Vzz holds 1.51 electrons, and the two across it 1.13 each on average; N5's p orbital along the axis of Vzz holds 1.46 electrons, and the two across it 1.03 each on average. These counts move charge from anions to cations, so they compare only between sites with like neighbours, and to about 0.03 electron. In our tests such counts followed large changes of a gradient, but not always those of about 10%.", "Where the asymmetry is near 1, Vzz's sign and axis say little."]}, "run_times": {"this_property": ["r²SCAN single point with electric field gradients (40 atoms, 80 k-points): 15 s on 16 vCPUs (Intel Xeon).", "r²SCAN single point (40 atoms, 80 k-points): 21 s on 16 vCPUs (AMD EPYC).", "Together these used 9.6 vCPU-minutes."]}}